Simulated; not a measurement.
{"formula": "AuGeP2", "space_group": "I-42d", "property": "optical response and colour of a metal", "method": {"name": "r²SCAN", "program": "dft", "known_error": "In our tests on 21 metals, its reflectance near 633 nm missed the measured one by 4 percentage points in the median, but by 19 to 28 in copper, TiN and AuAl₂, and in an earlier test by 38 in VN."}, "notes": ["The spectrum is that of independent particles, without local fields or spin–orbit coupling. The free electrons' damping isn't calculated, but taken as 0.1 eV. The transitions between bands are smeared by 0.1 eV, and their lifetimes, which would smooth peaks and dips, are left out.", "A reflectance is a flat surface's at normal incidence, and the colour is that of its mirror reflection in daylight. They and ε are means over polarisations. The film is free-standing and has that mean ε, and the sunlight is AM1.5G. The sphere is far smaller than the wavelength, and a value for a range is a mean over photon energy. The dip is the lowest clear local minimum from 390 to 750 nm, and its place is only rough.", "r²SCAN puts the filled d bands of Au too high, so any transitions from them begin too low, in a true metal by some tenths of an eV.", "The lowest plasmon is taken as the first energy at which ε₁ rises through zero with an ε₂ under 2, or under 5 if that zero is sharp. The strongest peak of energy loss can lie far higher. Over 8 eV ε₁ often grazes zero, so the plasmon can be many eV wide, and another zero could have counted. Its energy hasn't been tested against measurement."], "structure": {"cell": {"a": 5.563, "c": 10.72}, "sites": [["Au", "4a", 0, 0, 0], ["Ge", "4b", 0, 0, 0.5], ["P", "8d", 0.2577, 0.25, 0.125]], "relaxed_in": "r²SCAN", "starting_structure": "a calculated one from the Alexandria database"}, "values": {"unscreened_plasma_energy_of_free_electrons_eV": 3.92, "polarisation_of_plasmon_and_onset": "none, as they are those of the mean ε", "lowest_plasmon_eV": 17.44, "interband_onset_eV": null, "reflectance_percent": {"450 nm": 32, "550 nm": 33, "633 nm": 34, "650 nm": 36}, "permittivity_at_633_nm": {"ε1": 3.0, "ε2": 8.5}, "dip_in_reflectance": {"wavelength_nm": 430, "reflectance_percent": 31}, "interband_ε2": {"0.5 eV": 41, "0.75 eV": 20, "1 eV": 13, "1.25 eV": 9.5, "1.5 eV": 7.7, "2 eV": 8.1, "3 eV": 7.6, "5 eV": 9.8}, "colour_CIELAB": {"L*": 64, "a*": 1, "b*": 1, "C*": 1}, "sunlight_absorbed_by_an_opaque_piece_percent": 54, "daylight_through_a_10_nm_film_percent": 46, "width_of_hyperbolic_range_eV": 0.0, "absorption_of_a_small_sphere_in_water_um2_per_um3": {"400 to 700 nm": 14, "700 to 1350 nm": 11}, "mean_interband_ε2_from_800_to_2500_nm": 15}, "ground_state": {"method": "r²SCAN", "program": "dft", "energy_above_hull_meV_per_atom": 133, "magnetic_order": "none"}, "notes_on_the_results": {"notes": ["The free electrons' plasma energy is 3.92 eV (3.9 across c and 4.0 along c). The mean ε₁ first rises through zero at 1.43 eV, but with an ε₂ of 7.9 that is too damped to count as a plasmon. The lowest zero that is sharp, or has little loss, is the plasmon at 17.44 eV.", "Up to 8 eV, the mean ε₂ of the transitions between bands has local peaks of 11 at 1.7 eV and 14 at 4.2 eV. It is already over 1 at 0.3 eV, the lowest energy that is looked at, so no onset is given. A clear window, in which it stays under 1 just above the plasmon, is looked for only where the plasmon lies under 5 eV.", "At 633 nm, depending on the polarisation, it reflects 37% across c and 28% along c, a contrast of 9 points.", "Between 0.5 and 5 eV, a small sphere of it in water absorbs with its most prominent peak at 1.89 eV, where its cross-section for each volume is 16 μm² per μm³ and ε is 1.5 + 6.4i for the polarisation that absorbs most. By 5 eV that cross-section has risen further, to 50. The sphere's plasmon needs ε₁ near −3.5 and a small ε₂.", "From 4.71 eV to 5.72 eV, ε₁ is negative for one polarisation and positive for another, and that is the widest of several such stretches. But to count as hyperbolic it has to be larger in size than ε₂ in both, and no such range is 0.05 eV wide. Within that stretch it comes nearest at 5.24 eV, where ε is −2.5 + 9.6i across c and 1.6 + 8.1i along c."]}, "run_times": {"this_property": ["r²SCAN single point with independent-particle optics (8 atoms, 392 k-points, 196-point k-mesh for the optics, 92 bands, k·p interpolation between the k-points): 30 s on 4 vCPUs (AMD EPYC)."]}}